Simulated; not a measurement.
{"formula": "Y3InS6", "space_group": "Pnnm", "property": "effective masses", "method": {"name": "r²SCAN without spin–orbit coupling or phonons, as the bare bands' conductivity masses, averaged over each edge's carriers at 300 K", "program": "The DFT code and BoltzTraP2 26.3.1", "known_error": "In our tests against HSE06 with spin–orbit coupling, r²SCAN's mean masses were 8% off for the electrons of 12 semiconductors and 13% off for the holes of nine, which were mostly too light."}, "notes": ["A carrier's mass is the harmonic mean over directions.", "The distance to the next band is the least at one k-point, among the states within 0.1 eV of the edge.", "The remaining notes are on the crystal's structure and ground state.", "The gap in r²SCAN is typically 20 to 30% too narrow, by our tests."], "structure": {"cell": {"a": 13.511, "b": 16.473, "c": 3.847}, "sites": [["Y", "4g", 0.2486, 0.1073, 0], ["Y", "4g", 0.3105, 0.8543, 0], ["Y", "4g", 0.4611, 0.2757, 0], ["In", "2a", 0, 0, 0], ["In", "2c", 0, 0.5, 0], ["S", "4g", 0.1116, 0.8824, 0], ["S", "4g", 0.1126, 0.2539, 0], ["S", "4g", 0.1821, 0.7129, 0], ["S", "4g", 0.1919, 0.4796, 0], ["S", "4g", 0.404, 0.5862, 0], ["S", "4g", 0.4805, 0.1047, 0]], "relaxed_in": "r²SCAN", "starting_structure": "a calculated one from the Materials Project"}, "values": {"electron_mass_mₑ": 0.59, "electron_masses_by_direction_mₑ": {"along c": 0.34, "along a": 0.63, "along b": 1.7}, "electron_density_of_states_mass_mₑ": 0.7, "effective_density_of_conduction_states_at_300_K_per_cm3": 1.5e+19, "conduction_bottom_at": "Γ", "distance_to_the_next_conduction_band_eV": 0.0, "hole_mass_mₑ": 1.4, "hole_masses_by_direction_mₑ": {"along b": 1.1, "along c": 1.4, "along a": 1.8}, "hole_density_of_states_mass_mₑ": 1.5, "effective_density_of_valence_states_at_300_K_per_cm3": 4.7e+19, "valence_top_at": "Γ", "distance_to_the_next_valence_band_eV": 0.0}, "ground_state": {"method": "r²SCAN", "program": "dft", "energy_above_hull_meV_per_atom": 12, "magnetic_order": "none"}, "notes_on_the_results": {"notes": ["The remaining notes are on the crystal's structure and ground state.", "The crystal's relaxation began in space group P2_12_12 with 40 atoms in the primitive cell, and ended within 0.03 Å of the higher symmetry of space group Pnnm."]}, "run_times": {"this_property": ["r²SCAN single point with band energies, 6 runs (40 atoms, 12 k-points): from 39 s (bands at 22 k-points) to 6.5 min (bands at 320 k-points) on 16 vCPUs (AMD EPYC), summing to 20 min.", "BoltzTraP2, band interpolation and Boltzmann transport (40 atoms, 12 bands, 428 irreducible k-points): 15 s on 4 vCPUs (AMD EPYC).", "Together these used 5.4 vCPU-hours."]}}